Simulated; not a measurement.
{"material": "amorphous SiO₂/largely crystalline HfO₂ with an oxide layer of 75% Pm and 25% Eu", "family": "dipole layers between amorphous silica and largely crystalline hafnia", "design": {"dopant": "Eu", "codopant": "Pm", "share": 75}, "added_cations_1e14_per_cm2": {"Eu": 1.81, "Pm": 5.44}, "method": "Learned potentials made this structure. NEP89 quenched the two films, and PET-MAD relaxed them, and then, with every mass set to 25 u, melted the middle of the stack at 5000 K, held it at 3200 K for 4.5 ps, cooled it to 1400 K in 9 ps and then to 100 K, and relaxed it. r²SCAN in VASP at 420 eV (PAW, Γ point, dipole correction) then relaxed it for up to 12 steps, towards 0.12 eV/Å. Atoms tagged 0 stayed where the potentials put them, and those tagged 2 moved as one body. A threshold shift is the vacuum step of a blank, which is the same stack with a layer of HfO₂, less this stack's. The learned potential is poor for open 4f shells, so it melted Y in place of Eu, and only the DFT relaxation tells the two apart. There Eu is trivalent, with its 4f electrons held in the core, so their levels are left out of the gap. The learned potential is poor for open 4f shells, so it melted La in place of Pm, and only the DFT relaxation tells the two apart. There Pm is trivalent, with its 4f electrons held in the core, so their levels are left out of the gap. Our DFT code has no PAW file of Eu, Gd or Yb with 4f in the core, so VASP calculated these cells. The undoped ones are our DFT code's.", "check_against_measurements": "This method missed its check: for six elements, differences between mean shifts were 0.32 V off, where 0.25 was allowed and predicting no change gives 0.44. That supports a large change's direction, and not its size. The other quantities are unchecked. No measured shift was compared for Eu. No measured shift was compared for Pm.", "limits": "There is no silicon channel, gate metal or fixed charge, and the layer was put at the interface by hand. The potentials have no explicit long-range electrostatics. PET-MAD's energies favour large dipoles more than r²SCAN's do, so it probably exaggerates differences between layers. The slab's free faces can set its gap. The melt's height is fixed by an assumed volume for each oxide, which the added thickness mostly repeats.", "note": "This is one small glass. Its step scatters from glass to glass by 0.6 to 1.2 V, depending on the layer, so only the mean of many is a prediction. A state's shares are of its weight inside VASP's PAW spheres, and another division would give other shares.", "caution": "Some of these results are doubtful; see the notes after them.", "zero_of_the_shifts": "The blank only adds HfO₂ to HfO₂, which should shift nothing, yet its vacuum step lies 0.26 ± 0.05 V from that of the stack with no layer, for an unknown cause. So the zero of these shifts is unsure by about that much, and those from the blank were mostly more negative than the measured ones.", "threshold_shift_of_all_cells_V": {"mean": -0.5, "standard_error": 0.063, "cells": 128, "mean_from_the_stack_with_no_layer": -0.236}, "r2SCAN": {"vacuum_step_hafnia_less_silica_eV": -0.674, "slab_gap_eV": 4.237, "highest_filled_state_shares": {"O": 0.94, "Si": 0.0, "Hf": 0.02, "Pm": 0.03, "Eu": 0.0}, "lowest_empty_state_shares": {"O": 0.2, "Si": 0.02, "Hf": 0.56, "Pm": 0.19, "Eu": 0.04}, "threshold_shift_V": -0.846, "largest_force_left_eV_per_angstrom": 0.331, "dopants": {"Eu": {"effective_coordination_number": 5.34, "oxygen_bond_angstrom": 2.254, "share_of_its_oxygens_on_Si": 0.64, "share_of_its_oxygens_on_Hf": 0.55}, "Pm": {"effective_coordination_number": 5.44, "oxygen_bond_angstrom": 2.375, "share_of_its_oxygens_on_Si": 0.12, "share_of_its_oxygens_on_Hf": 0.88}}, "Si_O_Si_bridges": 43, "oxygens_on_one_Si": 10, "O_O_bonds": 0}, "structure_from_the_learned_potentials": {"cell_angstrom": [10.5, 10.5, 30.0], "elements": "O Si O Si O O O Si O O Si Si O O Si Si O Si O Si O O O O O O Si O O Si Si O Si O O O O O O O O O Si O Si Si Si Si O O O O O O O O Si Si O O O O Si Si O O Si O O O O Si O O Hf O Hf O O O O O O O Hf Hf O Hf O O O O O O O O O O O Hf O Hf O O O Hf Hf O Hf O Hf O O O O Hf O O O O O Hf Hf Hf O Hf O Hf O O O O O Hf Hf O Hf Hf Hf O Hf O Hf O O Pm O Pm Pm O O O Pm O Pm O Eu O O Eu O O O Pm", "tags": "10011010111001110001011000111001110010000001100101111000100010110011111012112111111111122212211122222221211122212221212122211111222121122221112211111111111111111111", "positions_angstrom": [[6.699, 1.621, 12.532], [8.084, 5.656, 6.895], [2.458, 1.23, 8.092], [9.889, 9.321, 12.896], [4.062, 6.294, 10.286], [4.621, 7.228, 5.8], [2.44, 3.032, 10.16], [8.967, 0.831, 7.48], [3.401, 0.754, 15.224], [6.008, 8.203, 10.896], [1.872, 2.084, 11.36], [7.81, 8.662, 7.097], [7.625, 8.585, 8.73], [8.491, 6.497, 11.059], [3.134, 6.759, 11.579], [6.659, 9.238, 9.839], [8.011, 5.58, 8.524], [2.859, 3.557, 6.062], [8.404, 7.239, 6.568], [8.927, 6.336, 12.64], [5.014, 1.647, 7.538], [6.659, 7.573, 18.731], [8.632, 2.539, 11.478], [6.356, 9.006, 6.465], [0.539, 3.223, 8.26], [4.599, 8.04, 8.264], [7.009, 2.729, 11.309], [9.65, 4.328, 10.136], [3.682, 8.256, 12.045], [5.016, 5.669, 6.214], [3.93, 6.607, 8.69], [7.494, 10.24, 10.838], [1.217, 7.385, 9.494], [3.32, 5.699, 12.758], [9.648, 1.973, 6.531], [4.716, 5.544, 7.792], [1.26, 0.824, 10.568], [10.43, 6.488, 9.248], [6.643, 5.344, 6.13], [5.637, 10.237, 9.054], [2.336, 6.854, 8.448], [2.965, 3.714, 7.674], [6.07, 1.26, 8.685], [9.723, 7.702, 13.05], [5.251, 8.443, 12.331], [10.417, 3.417, 6.741], [4.815, 8.59, 6.734], [10.062, 6.392, 16.725], [9.85, 0.458, 8.774], [10.005, 9.678, 11.316], [0.506, 9.892, 13.886], [6.565, 4.196, 11.622], [1.643, 7.035, 11.031], [3.967, 4.629, 5.468], [7.546, 1.38, 8.038], [0.984, 8.976, 9.339], [7.201, 0.075, 12.381], [3.644, 0.997, 6.949], [3.87, 9.921, 6.519], [9.304, 4.615, 6.51], [6.134, 1.375, 15.552], [1.226, 3.705, 5.759], [9.079, 5.775, 9.721], [9.782, 3.673, 11.576], [8.76, 9.914, 6.692], [3.258, 1.998, 5.703], [0.222, 10.255, 9.968], [5.718, 9.948, 12.808], [6.189, 2.184, 10.015], [9.777, 4.903, 12.676], [10.203, 5.368, 15.483], [2.073, 2.758, 8.626], [0.654, 1.995, 15.513], [3.084, 9.012, 22.711], [1.501, 0.188, 15.508], [1.184, 5.283, 20.24], [1.332, 7.898, 22.996], [8.492, 5.374, 20.496], [1.319, 7.741, 20.931], [3.492, 5.016, 19.146], [6.412, 2.098, 18.772], [2.294, 4.72, 16.47], [8.605, 7.245, 16.553], [8.271, 7.844, 20.856], [4.792, 3.43, 19.14], [2.902, 6.556, 20.397], [4.798, 7.288, 20.899], [10.083, 10.485, 24.099], [8.331, 4.083, 24.525], [4.83, 4.082, 24.532], [2.905, 7.64, 18.709], [8.334, 1.277, 24.474], [1.334, 9.337, 24.523], [5.086, 3.47, 14.121], [5.959, 5.551, 15.563], [7.998, 3.315, 16.521], [10.082, 9.013, 22.71], [8.331, 9.335, 24.525], [4.832, 6.525, 24.475], [3.084, 5.232, 24.101], [10.079, 1.235, 22.514], [3.084, 10.482, 24.102], [1.329, 6.527, 24.468], [8.358, 2.313, 20.867], [1.328, 1.278, 24.472], [10.106, 1.135, 20.337], [10.108, 6.544, 20.338], [5.714, 7.505, 13.518], [6.582, 10.483, 24.101], [3.085, 3.763, 22.71], [8.33, 2.647, 22.999], [10.025, 8.09, 18.954], [6.578, 3.764, 22.712], [3.084, 1.236, 22.519], [4.833, 9.334, 24.528], [6.136, 3.368, 15.854], [6.577, 6.486, 22.519], [1.341, 10.389, 19.748], [6.58, 9.014, 22.709], [1.3, 2.263, 20.845], [10.082, 6.485, 22.515], [8.331, 7.898, 22.999], [6.581, 5.232, 24.103], [1.306, 8.858, 18.162], [4.83, 2.386, 20.923], [8.176, 8.786, 18.695], [2.664, 9.666, 16.948], [3.015, 0.928, 20.365], [1.335, 4.085, 24.525], [3.083, 6.486, 22.518], [4.836, 1.276, 24.477], [9.983, 2.138, 18.624], [8.334, 6.524, 24.469], [6.924, 7.213, 15.372], [6.671, 6.533, 20.427], [10.083, 3.761, 22.71], [4.832, 7.896, 23.0], [1.334, 2.647, 22.998], [10.083, 5.233, 24.098], [8.287, 10.422, 19.947], [6.548, 0.983, 20.404], [6.163, 4.823, 19.516], [4.831, 2.646, 23.002], [6.581, 1.238, 22.517], [8.397, 10.039, 13.332], [1.399, 3.782, 18.473], [0.872, 7.358, 16.799], [1.257, 4.11, 14.579], [8.247, 3.825, 18.885], [7.5, 10.028, 17.309], [4.802, 3.741, 17.17], [0.639, 2.934, 12.054], [3.87, 6.244, 17.018], [4.826, 10.49, 19.883], [8.862, 1.149, 16.423], [7.73, 6.146, 13.672], [4.635, 1.416, 13.695], [2.925, 1.812, 12.485], [9.972, 5.51, 18.148], [5.522, 5.275, 13.108], [5.441, 8.206, 16.182], [0.124, 10.153, 16.962], [3.172, 2.11, 18.799], [4.965, 10.33, 17.041]]}, "structure_after_r2SCAN": {"cell_angstrom": [10.5, 10.5, 30.0], "elements": "O Si O Si O O O Si O O Si Si O O Si Si O Si O Si O O O O O O Si O O Si Si O Si O O O O O O O O O Si O Si Si Si Si O O O O O O O O Si Si O O O O Si Si O O Si O O O O Si O O Hf O Hf O O O O O O O Hf Hf O Hf O O O O O O O O O O O Hf O Hf O O O Hf Hf O Hf O Hf O O O O Hf O O O O O Hf Hf Hf O Hf O Hf O O O O O Hf Hf O Hf Hf Hf O Hf O Hf O O Pm O Pm Pm O O O Pm O Pm O Eu O O Eu O O O Pm", "tags": "10011010111001110001011000111001110010000001100101111000100010110011111012112111111111122212211122222221211122212221212122211111222121122221112211111111111111111111", "positions_angstrom": [[6.64, 1.562, 12.538], [8.084, 5.656, 6.895], [2.458, 1.23, 8.092], [9.803, 9.2, 12.862], [4.046, 6.28, 10.278], [4.621, 7.228, 5.8], [2.392, 3.019, 10.173], [8.967, 0.831, 7.48], [3.051, 0.322, 15.223], [6.008, 8.149, 10.895], [1.759, 2.106, 11.371], [7.81, 8.662, 7.097], [7.625, 8.585, 8.73], [8.407, 6.453, 11.058], [3.097, 6.746, 11.566], [6.64, 9.212, 9.841], [8.011, 5.58, 8.524], [2.859, 3.557, 6.062], [8.404, 7.239, 6.568], [8.722, 6.277, 12.679], [5.014, 1.647, 7.538], [6.097, 6.87, 18.382], [8.577, 2.435, 11.381], [6.356, 9.006, 6.465], [0.539, 3.223, 8.26], [4.599, 8.04, 8.264], [6.949, 2.666, 11.32], [9.623, 4.322, 10.112], [3.646, 8.263, 11.976], [5.016, 5.669, 6.214], [3.93, 6.607, 8.69], [7.472, 10.218, 10.828], [1.212, 7.386, 9.491], [3.277, 5.69, 12.729], [9.648, 1.973, 6.531], [4.716, 5.544, 7.792], [1.184, 0.828, 10.586], [10.43, 6.488, 9.248], [6.643, 5.344, 6.13], [5.637, 10.237, 9.054], [2.336, 6.854, 8.448], [2.965, 3.714, 7.674], [6.07, 1.26, 8.685], [9.629, 7.594, 13.016], [5.212, 8.368, 12.317], [10.417, 3.417, 6.741], [4.815, 8.59, 6.734], [9.505, 5.861, 16.646], [9.85, 0.458, 8.774], [9.958, 9.6, 11.293], [0.437, 9.727, 13.848], [6.612, 4.159, 11.628], [1.612, 7.023, 11.021], [3.967, 4.629, 5.468], [7.546, 1.38, 8.038], [0.984, 8.976, 9.339], [7.167, 0.036, 12.372], [3.644, 0.997, 6.949], [3.87, 9.921, 6.519], [9.304, 4.615, 6.51], [5.812, 1.027, 15.587], [1.226, 3.705, 5.759], [9.066, 5.787, 9.732], [9.638, 3.644, 11.54], [8.76, 9.914, 6.692], [3.258, 1.998, 5.703], [0.185, 10.229, 9.976], [5.701, 9.865, 12.769], [6.112, 2.165, 10.019], [9.524, 4.803, 12.695], [9.557, 4.852, 15.414], [2.073, 2.758, 8.626], [0.175, 1.67, 15.658], [2.498, 8.377, 22.418], [1.105, -0.077, 15.606], [0.644, 4.682, 20.016], [0.745, 7.263, 22.704], [7.921, 4.828, 20.316], [0.764, 7.134, 20.656], [2.964, 4.399, 18.955], [5.903, 1.533, 18.501], [1.768, 4.246, 16.329], [8.117, 6.788, 16.622], [7.641, 7.293, 20.542], [4.256, 2.848, 18.872], [2.343, 5.954, 20.128], [4.232, 6.696, 20.62], [9.496, 9.85, 23.806], [7.745, 3.448, 24.233], [4.244, 3.447, 24.24], [2.337, 6.997, 18.426], [7.747, 0.642, 24.182], [0.748, 8.702, 24.23], [5.047, 3.166, 14.012], [5.679, 5.27, 15.544], [7.686, 2.821, 16.546], [9.495, 8.378, 22.417], [7.744, 8.7, 24.232], [4.245, 5.89, 24.183], [2.497, 4.597, 23.809], [9.493, 0.6, 22.222], [2.498, 9.847, 23.809], [0.743, 5.891, 24.175], [7.757, 1.64, 20.607], [0.742, 0.643, 24.179], [9.612, 0.508, 20.081], [9.568, 5.936, 20.077], [5.515, 7.489, 13.599], [5.996, 9.848, 23.809], [2.498, 3.128, 22.418], [7.744, 2.012, 22.707], [9.502, 7.568, 18.814], [5.992, 3.128, 22.419], [2.497, 0.601, 22.227], [4.246, 8.698, 24.236], [5.885, 3.04, 15.8], [5.99, 5.851, 22.227], [0.76, 9.804, 19.592], [5.993, 8.379, 22.417], [0.744, 1.666, 20.575], [9.495, 5.85, 22.222], [7.744, 7.263, 22.706], [5.994, 4.596, 23.811], [0.773, 8.268, 17.986], [4.255, 1.743, 20.629], [7.64, 8.071, 18.343], [2.142, 9.426, 17.105], [2.464, 0.375, 20.062], [0.748, 3.449, 24.232], [2.497, 5.851, 22.225], [4.249, 0.641, 24.185], [9.472, 1.627, 18.463], [7.747, 5.889, 24.176], [6.374, 7.128, 15.524], [6.098, 5.934, 20.153], [9.497, 3.126, 22.417], [4.246, 7.26, 22.708], [0.747, 2.012, 22.705], [9.497, 4.597, 23.806], [7.699, 9.91, 19.32], [6.007, 0.391, 20.105], [5.644, 4.169, 19.356], [4.245, 2.01, 22.709], [5.994, 0.602, 22.225], [8.359, 9.988, 13.314], [0.876, 3.254, 18.25], [0.295, 6.853, 16.636], [0.601, 3.635, 14.594], [7.739, 3.213, 18.837], [6.897, 9.086, 16.716], [4.377, 3.356, 16.957], [0.512, 2.95, 12.044], [3.48, 5.636, 16.874], [4.28, 9.938, 19.487], [8.288, 0.595, 16.566], [7.52, 6.202, 13.713], [4.389, 1.096, 13.718], [2.73, 1.842, 12.564], [9.447, 4.942, 18.055], [5.413, 5.127, 13.142], [4.556, 7.684, 16.149], [-0.424, 9.644, 16.803], [2.592, 1.599, 18.524], [4.414, 9.843, 16.897]]}, "notes_on_the_results": {"known_limit": "Where our DFT code holds a lanthanide's 4f shell in the core, it uses pslibrary's PAW files with an added f projector. That projector was set by agreement with VASP, so a repeat in VASP isn't wholly independent. "}, "run_times": ["melt and quench of 2 cells with the learned potential PET-MAD, 64 runs (164 atoms): 1,916 to 7,999 s each on 4 vCPUs (AMD EPYC, Intel Xeon).", "r²SCAN relaxation in VASP, 128 runs (164 atoms): 861 to 7,116 s each on 16 vCPUs (AMD EPYC, Intel Xeon).", "HSE06 single point in VASP, 4 runs (164 atoms): 1,146 to 2,007 s each on 16 vCPUs (AMD EPYC)."]}